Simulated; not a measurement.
{"formula": "Ag3AuSe2", "space_group": "I4_132", "property": "electronic permittivity and Born charges", "method": {"name": "HSE06 perturbation theory, with the ions held, on the structure from r²SCAN", "program": "dft", "known_error": "In our tests of HSE06 on 19 crystals without moments, the electronic permittivity was typically 2% from the measured one, and at worst 35% too low."}, "notes": ["The structure's stability wasn't tested in HSE06.", "The values leave out spin–orbit coupling.", "The remaining notes are on the crystal's structure and ground state.", "r²SCAN puts Cu's and Ag's filled d levels too high, so such a compound's gap is typically 0.6 to 1.1 eV too narrow, and can close."], "caution": "Some of these results are doubtful; see the notes after them.", "structure": {"cell": {"a": 10.036}, "sites": [["Ag", "24f", 0.3708, 0, 0.25], ["Au", "8a", 0.125, 0.125, 0.125], ["Se", "16e", 0.2675, 0.2675, 0.2675]], "relaxed_in": "r²SCAN", "starting_structure": "a measured one from the Crystallography Open Database"}, "values": {"electronic_permittivity": null, "refractive_index": null, "principal_refractive_indices": null, "birefringence": null, "reflectance_below_the_gap": null, "electronic_polarisability_Å3_per_formula_unit": null, "electronic_permittivity_tensor": null, "born_charges_e": null}, "ground_state": {"method": "r²SCAN", "program": "dft", "energy_above_hull_meV_per_atom": 0, "magnetic_order": "none"}, "notes_on_the_results": {"notes": ["The numbers that follow are only as calculated, and are too unsure to count as results. The response to a field didn't converge with the k-points of our usual mesh, and no finer one was run.", "Electronic permittivity ε∞, with the ions held: 10.08. Well below the gap and above the vibrations, the mean gives a refractive index of 3.175.", "Born charges in e, as means over directions: Ag +1.51 (principal values +1.20, +1.49 and +1.84), Au +0.34 (principal values −0.22, −0.22 and +1.46), Se −2.44 (principal values −2.84, −2.84 and −1.64).", "Where the gap without exact exchange is narrow or closed, as it is here, HSE06's electronic permittivity can be far off.", "The remaining notes are on the crystal's structure and ground state.", "The ground state's band edges weren't searched for again with spin–orbit coupling, so its gap with that may be too wide."]}, "run_times": {"this_property": ["HSE06 single point (24 atoms, 3×3×3 k-mesh): 1.9 min on 16 vCPUs (Intel Xeon).", "HSE06 DFPT permittivity and Born charges with their ground state (24 atoms, 3×3×3 k-mesh): 19 min on 32 vCPUs (Intel Xeon).", "Together these used 11 vCPU-hours."]}}